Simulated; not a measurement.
{"formula": "BiCrO3", "space_group": "Pnma", "property": "electric field gradients and quadrupole couplings", "method": {"name": "r²SCAN+U (U = 1 eV on Cr)", "program": "dft", "known_error": "In our tests on 74 crystals, none a known magnet or with a U, 83 quadrupole couplings lay typically 10% from the measured ones, but small ones can be far off, and in four salts with nearly degenerate d orbitals Fe's Mössbauer splittings were mostly 1.6 to 3 times too large."}, "notes": ["The gradients are for atoms at rest. Vzz is the tensor's principal value of largest size. A coupling is the size of eQVzz/h, for the isotope's tabulated quadrupole moment Q (Stone, IAEA, INDC(NDS)-0833, 2021, and for Bi arXiv:2503.19488). A site's number counts its element's sites in the structure's order. The gradients are calculated with harder PAW data than usual, which can change the gradients at elements other than Bi by about a tenth.", "Spin–orbit coupling is left out, which can move the gradients at and beside Bi. In our tests it moved some heavy elements' by next to nothing, and Bi's in Bi₂Se₃ by over half.", "The gradients are those of the magnetic state, whose order, uneven filling of the orbitals or slight distortion can give a site a gradient or an asymmetry that the structure's symmetry forbids. Where it makes a site's atoms differ, the largest is given. An NQR line leaves out the hyperfine field of that order, which would split it.", "The remaining notes are on the crystal's structure and ground state.", "The measured crystal that matches it was made under high pressure, and may be only metastable at normal pressure.", "In our tests on oxides, the gap in r²SCAN with a U missed measured ones by 0.5 eV on average, and was about as often too wide as too narrow.", "With spin–orbit coupling a gap in r²SCAN+U is usually too narrow, so it needn't be nearer the real one than the gap without.", "r²SCAN+U can choose the wrong magnetic order, or give one to a crystal that really has none."], "structure": {"cell": {"a": 5.574, "b": 7.741, "c": 5.405}, "sites": [["Bi", "4c", 0.0479, 0.25, 0.4921], ["Cr", "4a", 0, 0, 0], ["O", "4c", 0.4762, 0.25, 0.5879], ["O", "8d", 0.2034, 0.5426, 0.7002]], "relaxed_in": "r²SCAN+U (U = 1 eV on Cr)", "starting_structure": "a measured one from the Crystallography Open Database"}, "values": {"sites": {"Bi": {"Vzz_1e21_V_per_m2": -13.7, "asymmetry": 0.06, "Vzz_axis": "at 45° to its shortest bond (to O)", "isotope": "209Bi", "quadrupole_coupling_size_MHz": 140, "highest_NQR_line_MHz": 23.3}, "Cr": {"Vzz_1e21_V_per_m2": 0.23, "asymmetry": 0.39, "isotope": "53Cr", "quadrupole_coupling_size_MHz": 0.845, "highest_NQR_line_MHz": 0.433}, "O1": {"Vzz_1e21_V_per_m2": -3.14, "asymmetry": 0.58, "isotope": "17O", "quadrupole_coupling_size_MHz": 1.94, "highest_NQR_line_MHz": 0.551}, "O2": {"Vzz_1e21_V_per_m2": 3.03, "asymmetry": 0.11, "isotope": "17O", "quadrupole_coupling_size_MHz": 1.88, "highest_NQR_line_MHz": 0.562}}}, "ground_state": {"method": "r²SCAN+U", "program": "dft", "energy_above_hull_meV_per_atom": 19, "magnetic_order": "antiferromagnetic"}, "notes_on_the_results": {"notes": ["By Löwdin's projections, Bi's p orbital along the axis of Vzz holds 0.54 electrons, and the two across it 0.52 each on average. These counts move charge from anions to cations, so they compare only between sites with like neighbours, and to about 0.03 electron. So small an imbalance says little about the gradient."]}, "run_times": {"this_property": ["r²SCAN+U single point with electric field gradients (20 atoms, 180 k-points, spin-polarised, 800 eV cutoff): 1.7 min on 16 vCPUs (Intel Xeon).", "r²SCAN+U single point (20 atoms, 180 k-points, spin-polarised): 23 s on 16 vCPUs (AMD EPYC).", "Together these used 33 vCPU-minutes."]}}